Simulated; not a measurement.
{"formula": "Zr5Sn3B", "space_group": "P6_3/mcm", "property": "electric field gradients and quadrupole couplings", "method": {"name": "r²SCAN", "program": "dft", "known_error": "In our tests on 74 crystals, 83 quadrupole couplings of various elements lay typically 10% from the measured ones, and within 25% four times in five, though small ones can be far off."}, "notes": ["The gradients are for atoms at rest. Vzz is the tensor's principal value of largest size. A coupling is the size of eQVzz/h, for the isotope's tabulated quadrupole moment Q (Stone, IAEA, INDC(NDS)-0833, 2021). A site's number counts its element's sites in the structure's order.", "Spin–orbit coupling is left out, which can move the gradients at and beside Sn. In our tests it moved some heavy elements' by next to nothing, and Bi's in Bi₂Se₃ by over half."], "caution": "Some of these results are doubtful; see the notes after them.", "structure": {"cell": {"a": 8.552, "c": 5.829}, "sites": [["Zr", "4d", "1/3", "2/3", 0], ["Zr", "6g", 0.2295, 0, 0.25], ["Sn", "6g", 0.6013, 0, 0.25], ["B", "2b", 0, 0, 0]], "relaxed_in": "r²SCAN", "starting_structure": "a calculated one from the Materials Project"}, "values": {"sites": {"Zr1": {"Vzz_1e21_V_per_m2": -4.52, "asymmetry": 0.0, "isotope": "91Zr", "quadrupole_coupling_size_MHz": 19.2, "highest_NQR_line_MHz": 5.77}, "Zr2": {"Vzz_1e21_V_per_m2": -4.14, "asymmetry": 0.68, "isotope": "91Zr", "quadrupole_coupling_size_MHz": 17.6, "highest_NQR_line_MHz": 4.92}, "Sn": {"Vzz_1e21_V_per_m2": -13.6, "asymmetry": 0.76}, "B": {"Vzz_1e21_V_per_m2": 0.44, "asymmetry": 0.0, "Vzz_axis": "along c", "isotope": "11B", "quadrupole_coupling_size_MHz": 0.43, "highest_NQR_line_MHz": 0.215}}}, "ground_state": {"method": "r²SCAN", "program": "dft", "energy_above_hull_meV_per_atom": 0, "magnetic_order": "none"}, "notes_on_the_results": {"notes": ["By Löwdin's projections, B's p orbital along the axis of Vzz holds 0.79 electrons, and the two across it 0.90 each on average. These counts move charge from anions to cations, so they compare only between sites with like neighbours, and to about 0.03 electron. In our tests an imbalance of under 0.2 electron followed the gradient poorly.", "At Zr1, Zr2 and Sn, a coarser mesh of k-points may change the gradient by up to a quarter, or by 0.04 × 10²¹ V/m² where it is small."]}, "run_times": {"this_property": ["r²SCAN single point with electric field gradients, 2 runs (18 atoms): 10 s (324 k-points) and 16 s (704 k-points) on 16 vCPUs (AMD EPYC).", "r²SCAN single point (18 atoms, 324 k-points): 15 s on 16 vCPUs (Intel Xeon).", "Together these used 11 vCPU-minutes."]}}